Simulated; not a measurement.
{"formula": "SrMg(SO4)2", "space_group": "R-3", "property": "relaxed structure and formation energy", "method": {"name": "r²SCAN", "program": "dft", "known_error": "On oxides and halides in our tests, it missed measured formation enthalpies by 0.07 eV per atom and volumes by 1% on average. Its competing phases and elements may have used any of our builds. Put on one zero, their energies agreed within 0.13 meV per atom in nine of ten, but about one magnetic run in fifty ended in another state."}, "notes": ["A learned potential took the relaxation's first steps, and DFT finished it. No distortion of lower symmetry was looked for, except any that an order of spins or orbitals brings, so the crystal may be unstable against one.", "The hull is built from a list of measured and predicted phases of these elements, in the same method. Most of those were relaxed by a learned potential and then loosely by DFT, which in a few left the potential's cell as it was.", "A label such as O1 counts that element's sites, in the structure's order.", "Our list of phases has no other structure of this formula, so none was compared.", "The gap in r²SCAN is typically 20 to 30% too narrow, by our tests."], "structure": {"cell": {"a": 4.794, "c": 21.244}, "sites": [["Sr", "3a", 0, 0, 0], ["Mg", "3b", 0, 0, 0.5], ["S", "6c", 0, 0, 0.2467], ["O", "6c", 0, 0, 0.3166], ["O", "18f", 0.0113, 0.2988, 0.2255]], "relaxed_in": "r²SCAN", "before_relaxation": {"source": "a calculated one from the Alexandria database", "space_group": "R-3", "cell": {"a": 4.847, "c": 21.782}, "sites": [["Sr", "3a", 0, 0, 0], ["Mg", "3b", 0, 0, 0.5], ["S", "6c", 0, 0, 0.2459], ["O", "6c", 0, 0, 0.3147], ["O", "18f", 0.0142, 0.299, 0.2252]]}}, "values": {"formation_energy_eV_per_atom": -2.254, "energy_above_hull_meV_per_atom": 20, "cohesive_energy_eV_per_atom": 4.93, "band_gap_eV": 7.07, "gap_is_direct": false, "least_direct_gap_eV": 7.11, "density_g_per_cm3": 3.58, "volume_Å3_per_atom": 11.75, "magnetic_order": "none", "dimensions_of_bonding": 3, "is_polar": false, "nearest_neighbours_Å": {"S–O": 1.48, "Mg–O": 2.08, "Sr–O": 2.79}, "neighbours": {"Sr": "12 O (6 at 2.79 and 6 at 2.88 Å) [SrO₁₂ cuboctahedron]", "Mg": "6 O at 2.08 Å [MgO₆ octahedron]", "S": "4 O at 1.48 Å", "O1": "1 S at 1.48 Å and 3 Sr at 2.79 Å", "O2": "1 S at 1.48 Å, 1 Mg at 2.08 Å and 1 Sr at 2.88 Å"}, "lowest_mixture_of_other_formulas": [{"formula": "MgSO4", "space_group": "Cmcm", "share_of_atoms": 0.5, "formation_energy_eV_per_atom": -2.123, "structure_is_from": "the Materials Project"}, {"formula": "SrSO4", "space_group": "P2_1/c", "share_of_atoms": 0.5, "formation_energy_eV_per_atom": -2.424, "structure_is_by_analogy": true}], "energy_above_that_mixture_meV_per_atom": 20}, "notes_on_the_results": {"notes": ["Through its 12 O, Sr shares edges with 6 Sr and 6 S, and corners with 6 Mg. Through its 6 O, Mg shares corners with 6 Sr and 6 S. Through its 4 O, S shares edges with 3 Sr, and corners with 3 Mg.", "The formation energy is relative to fcc Sr (ferromagnetic in r²SCAN, unlike the real metal; the moments lower that metal by about 8 meV per Sr atom), hcp Mg, orthorhombic S₈ and O₂ molecules.", "The SrSO₄ in the mixture lies 2 meV per atom below a measured form, which is in space group Pnma (COD 9004483).", "No moments survive from a start with parallel spins.", "The band gap is indirect, from the zone-boundary point k = (0, 0, 1.5) to Γ. The least direct gap lies at Γ. Here k is in the reciprocal axes of the conventional cell."]}, "run_times": {"relaxation_and_ground_state": ["The learned potential PET-MAD, first guess at the structure, which DFT may not use (12 atoms): 15 s on 4 vCPUs (Intel Xeon).", "r²SCAN single point, 2 runs (12 atoms): 15 s (81 k-points, spin-polarised) and 15 s (320 k-points) on 4 vCPUs (AMD EPYC).", "r²SCAN relaxation (12 atoms, 81 k-points, 5 steps): 12 s on 4 vCPUs (AMD EPYC).", "r²SCAN single point with band energies, 2 runs (12 atoms, 81 k-points): 8 s (bands at 6 k-points) and 10 s (bands at 69 k-points) on 4 vCPUs (AMD EPYC).", "Together these used 5.0 vCPU-minutes."]}}